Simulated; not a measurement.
{"formula": "SrLa3O4Se3", "space_group": "Amm2", "property": "Bader charges", "method": {"name": "r²SCAN, with Bader's analysis of the density", "program": "our DFT code", "known_error": "In our tests on over 100 crystals, our DFT code's and VASP's mean charges of an element differed by 0.01 e in the median, and by about 0.3 e at most, in perchlorates, where our DFT code's match a calculation with all the electrons."}, "notes": ["Sites are numbered by element in the order of the structure's list, and are given only where an element's atoms differ by 0.05 e or more.", "A Bader charge is not an oxidation state: in a salt it's usually smaller, and in an alloy it also counts how the atoms share the space.", "Our own script averages the atoms' charges, and gives any maximum of the density on a bond between two like atoms of a non-metal or metalloid to those atoms.", "Electrons between the atoms, as in an electride, count as an atom's unless the density has a maximum there."], "values": {"mean_charges_e": {"Sr": 1.58, "La": 2.04, "O": -1.37, "Se": -0.74}, "charges_of_unlike_sites_e": {"Se1": -0.69, "Se2": -0.77}, "mean_basin_volumes_Å3": {"Sr": 18.2, "La": 20.2, "O": 15.0, "Se": 33.0}}, "structure": {"cell": {"a": 8.19, "b": 4.213, "c": 13.794}, "sites": [["Sr", "2a", 0, 0, 0], ["La", "2b", 0.5, 0, 0.0099], ["La", "4c", 0.2407, 0, 0.673], ["O", "2a", 0, 0, 0.5911], ["O", "2b", 0.5, 0, 0.5967], ["O", "4c", 0.2567, 0, 0.0932], ["Se", "2a", 0, 0, 0.316], ["Se", "4c", 0.3228, 0, 0.3537]], "relaxed_in": "r²SCAN", "starting_structure": "a calculated one, made by putting other elements into a structure from the Materials Project or the Crystallography Open Database and relaxing it with the learned potential PET-OMat"}, "ground_state": {"method": "r²SCAN", "program": "our DFT code", "energy_above_hull_meV_per_atom": 46, "magnetic_order": "none"}, "run_times": {"this_property": ["Our DFT code, r²SCAN single point with Bader charges (11 atoms, 400 k-points): 53 s on 4 vCPUs (AMD EPYC)."]}}